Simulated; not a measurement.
{"formula": "YAu8Zn2", "space_group": "C2/m", "property": "orbital make-up of the electronic states", "method": {"name": "r²SCAN, with Löwdin's projections of the states", "program": "our DFT code", "known_error": "In our tests on 61 crystals, our DFT code and VASP agreed within 0.05 eV on a centre and 1 point on a share nine times in ten, but another choice of orbitals often changes a share by 10 to 60% of itself, and typically moves a centre by 0.1 eV, or by 0.3 for an early metal's d and 0.7 for a metal's p."}, "notes": ["Our DFT code projects the states on free atoms' orbitals, made orthogonal by Löwdin's method, and our own script averages over energy, so counts and shares are approximate.", "A shell's centre is the mean energy of the middle 80% of its filled states, over all its element's atoms, and its marks are the means around their 10% and 90% points. Its count includes its share of the bonds, so a formally empty shell has one too.", "In our tests against measurement (in arXiv:1505.05245 and arXiv:2007.11150), r²SCAN put the d states of Zn and Cd 1.6 to 3.2 eV too high.", "Energies are from the Fermi level, and states are counted down to −12 eV, or −17 for Y 4d and Zn 3d. A shell may have gaps between its marks, so its centre is a mean and needn't be a level. Weight in a distant band can pull a mark far out, and the centre too.", "Densities of states are of both spins, and are converged to about 5%, except beside narrow peaks and in dips. Those at the Fermi level are averaged over about 0.1 eV, so beside a steep edge they take in its tail.", "The d shell of Y is wide enough to take in part of the neighbours' states, so its weight in the filled states and at the Fermi level can be too high.", "These states are calculated without spin–orbit coupling, which would split Au 5d."], "caution": "Some of these results are doubtful; see the notes after them.", "structure": {"cell": {"a": 14.8, "b": 4.057, "c": 6.895, "beta": 109.76}, "sites": [["Y", "2a", 0, 0, 0], ["Au", "4i", 0.1085, 0, 0.4682], ["Au", "4i", 0.1805, 0, 0.9171], ["Au", "4i", 0.3476, 0, 0.7741], ["Au", "4i", 0.4578, 0, 0.2792], ["Zn", "4i", 0.2801, 0, 0.334]], "relaxed_in": "r²SCAN", "starting_structure": "a calculated one from the Alexandria database"}, "values": {"filled_shells": {"Y 4d": {"electrons_per_atom": 2.3, "centre_eV": -3.45, "lower_mark_eV": -6.6, "upper_mark_eV": -0.5}, "Au 5d": {"electrons_per_atom": 9.7, "centre_eV": -4.83, "lower_mark_eV": -6.6, "upper_mark_eV": -3.2}, "Zn 3d": {"electrons_per_atom": 10.0, "centre_eV": -7.84, "lower_mark_eV": -8.1, "upper_mark_eV": -6.6}}, "states_at_the_fermi_level_per_eV_per_atom": 0.21, "mean_states_per_eV_per_atom_in_ranges_from_the_fermi_level": {"−1.5 to 0 eV": 0.27, "−0.3 to 0 eV": 0.22, "0 to 0.3 eV": 0.22, "0 to 1.5 eV": 0.34}, "shares_at_the_fermi_level_percent": {"Y 4d": 17, "Au 5d": 16, "the rest": 67}, "states_at_the_fermi_level_per_eV_per_atom_of_its_element": {"Y 4d": 0.39, "Au 5d": 0.048, "Zn 3d": 0.004}}, "ground_state": {"method": "r²SCAN", "program": "our DFT code", "energy_above_hull_meV_per_atom": 22, "magnetic_order": "none"}, "notes_on_the_results": {"notes": ["Within 1.5 eV of the Fermi level the density of states, per eV and atom and averaged over about 0.1 eV, is highest (0.43) at +1.40 eV. Within 1.5 eV of the Fermi level it is lowest (0.21) at +0.05 eV.", "The rest of the states lies in shells that aren't named, such as most elements' outer s, or in no orbital, as between the atoms. At the Fermi level it is so large that the named shells are a poor description. Most metals' empty p shells aren't projected on, so their neighbours' counts and shares take in part of that weight."]}, "run_times": {"this_property": ["Our DFT code, r²SCAN single point with density of states (11 atoms, 486 k-points, 2,890-point k-mesh for the density of states): 80 s on 16 vCPUs (AMD EPYC)."]}}